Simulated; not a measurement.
{"material": "amorphous In₂O₃ on GaN", "family": "amorphous insulators on GaN and silicon carbide", "design": {"channel": "GaN", "host": "In", "guest": null, "share": 0.3, "nitrogen": 0}, "what": "one periodic stack of amorphous In₂O₃ and GaN(0001), with two interfaces", "formula": "Ga120In50H18N120O84", "method": "Quenched from the melt with the learned potential PET-MAD, and partly relaxed in r²SCAN with the channel's inner planes held. The barriers use this stack's line-up, HSE06 edges for the channel, and dielectric-dependent PBE0 edges for the vibrating glass. The channel is two mirrored halves, whose backs are capped with hydrogen and face each other across a gap.", "check_against_measurements": {"summary": "Barriers for holes were compared with 18 photoemission values from three groups, mostly of simple oxides on GaN. A change of insulator within one group's values was 0.63 eV off, against 1.03 eV for predicting no change, but among the metal oxides alone it was hardly better than predicting no change. Barriers for electrons failed the same check (1.6 eV off, no better than no change), and oxynitrides, the interface's own dipole and the other properties are unchecked.", "properties": {"barrier for holes": {"bar": "missed, with an error in a change of 0.63 eV, where 0.5 was allowed and predicting no change gives 1.03", "least_change_taken_as_resolved": "0.65 eV"}}, "failed": {"barrier for electrons": "an error in a change of 1.63 eV, against a bar of 0.50 and 1.60 for predicting no change"}}, "known_limit": "Against 12 measured cases on GaN and SiC, ten of this method's conduction edges were within about 0.8 eV, as often high as low. MgO's was about 3 eV too low, and that of an oxide of Al and Ti 1.5 eV too high. So a change in the barrier for electrons between insulators was no better than predicting none.", "caveats": ["By our own rule, a cell is partly crystallised if its cations' strongest Bragg peak is over half a perfect crystal's. Glassy ones have 0.15 to 0.4 of it, and some lie between.", "The hybrid's gaps of these glasses can miss those of real films by about 2 eV either way. Silica's is 9.9 eV against a measured 8.9 (Afanas'ev and Stesmans, 2000), and MgO's barriers on GaN are 2.3 eV for holes and 0.1 for electrons, against a measured 1.2 and 2.8 (Supardan and colleagues, 2019)."], "quench_ps": 13.8, "partly_crystallised": false, "strongest_bragg_peak_of_the_cations": 0.273, "barriers_ev": {"electrons": -1.547, "holes": 0.745}, "r2scan_gap_at_one_k_point_ev": 1.594, "largest_force_left_ev_angstrom": 0.065, "structure_from_learned_potential": {"lattice_angstrom": [[9.567, 5.524, 0.0], [-9.567, 5.524, 0.0], [0.0, 0.0, 47.498]], "sites_fractional": [["Ga", 0.9952, 0.4958, 0.5905], ["Ga", 0.1623, 0.8312, 0.5888], ["Ga", 0.9966, 0.9967, 0.5899], ["Ga", 0.1643, 0.3301, 0.5922], ["Ga", 0.3304, 0.6657, 0.5912], ["Ga", 0.3282, 0.1636, 0.5913], ["Ga", 0.4948, 0.4984, 0.5922], ["Ga", 0.6602, 0.8295, 0.5906], ["Ga", 0.4983, 0.9989, 0.5902], ["Ga", 0.6639, 0.3313, 0.5906], ["Ga", 0.8287, 0.6625, 0.5909], ["Ga", 0.8293, 0.1648, 0.5905], ["N", 0.1632, 0.6631, 0.5772], ["N", 0.331, 0.9992, 0.577], ["N", 0.1633, 0.1638, 0.5771], ["N", 0.3293, 0.4979, 0.578], ["N", 0.4956, 0.831, 0.5769], ["N", 0.4957, 0.3319, 0.5781], ["N", 0.661, 0.6631, 0.5774], ["N", 0.8288, 0.9969, 0.5775], ["N", 0.6649, 0.1663, 0.5766], ["N", 0.8301, 0.4976, 0.577], ["N", 0.9939, 0.8296, 0.5766], ["N", 0.9983, 0.3302, 0.5775], ["Ga", 0.1665, 0.6659, 0.5362], ["Ga", 0.3335, 0.0005, 0.5361], ["Ga", 0.1665, 0.1666, 0.5363], ["Ga", 0.3329, 0.4996, 0.5367], ["Ga", 0.4994, 0.8329, 0.5361], ["Ga", 0.4995, 0.3334, 0.5367], ["Ga", 0.6657, 0.6659, 0.5365], ["Ga", 0.8326, 0.9996, 0.5363], ["Ga", 0.6667, 0.1669, 0.5359], ["Ga", 0.833, 0.4998, 0.5362], ["Ga", 0.9988, 0.8327, 0.5358], ["Ga", 0.0002, 0.3329, 0.5364], ["N", 0.0, 0.5, 0.5226], ["N", 0.1667, 0.8333, 0.5226], ["N", 0.0, 0.0, 0.5226], ["N", 0.1667, 0.3333, 0.5226], ["N", 0.3333, 0.6667, 0.5226], ["N", 0.3333, 0.1667, 0.5226], ["N", 0.5, 0.5, 0.5226], ["N", 0.6667, 0.8333, 0.5226], ["N", 0.5, 0.0, 0.5226], ["N", 0.6667, 0.3333, 0.5226], ["N", 0.8333, 0.6667, 0.5226], ["N", 0.8333, 0.1667, 0.5226], ["Ga", 0.0, 0.5, 0.4814], ["Ga", 0.1667, 0.8333, 0.4814], ["Ga", 0.0, 0.0, 0.4814], ["Ga", 0.1667, 0.3333, 0.4814], ["Ga", 0.3333, 0.6667, 0.4814], ["Ga", 0.3333, 0.1667, 0.4814], ["Ga", 0.5, 0.5, 0.4814], ["Ga", 0.6667, 0.8333, 0.4814], ["Ga", 0.5, 0.0, 0.4814], ["Ga", 0.6667, 0.3333, 0.4814], ["Ga", 0.8333, 0.6667, 0.4814], ["Ga", 0.8333, 0.1667, 0.4814], ["N", 0.1667, 0.6667, 0.4679], ["N", 0.3333, 1.0, 0.4679], ["N", 0.1667, 0.1667, 0.4679], ["N", 0.3333, 0.5, 0.4679], ["N", 0.5, 0.8333, 0.4679], ["N", 0.5, 0.3333, 0.4679], ["N", 0.6667, 0.6667, 0.4679], ["N", 0.8333, 1.0, 0.4679], ["N", 0.6667, 0.1667, 0.4679], ["N", 0.8333, 0.5, 0.4679], ["N", 0.0, 0.8333, 0.4679], ["N", 1.0, 0.3333, 0.4679], ["Ga", 0.1667, 0.6667, 0.4267], ["Ga", 0.3333, 1.0, 0.4267], ["Ga", 0.1667, 0.1667, 0.4267], ["Ga", 0.3333, 0.5, 0.4267], ["Ga", 0.5, 0.8333, 0.4267], ["Ga", 0.5, 0.3333, 0.4267], ["Ga", 0.6667, 0.6667, 0.4267], ["Ga", 0.8333, 1.0, 0.4267], ["Ga", 0.6667, 0.1667, 0.4267], ["Ga", 0.8333, 0.5, 0.4267], ["Ga", 0.0, 0.8333, 0.4267], ["Ga", 1.0, 0.3333, 0.4267], ["N", 0.0, 0.5, 0.4132], ["N", 0.1667, 0.8333, 0.4132], ["N", 0.0, 0.0, 0.4132], ["N", 0.1667, 0.3333, 0.4132], ["N", 0.3333, 0.6667, 0.4132], ["N", 0.3333, 0.1667, 0.4132], ["N", 0.5, 0.5, 0.4132], ["N", 0.6667, 0.8333, 0.4132], ["N", 0.5, 0.0, 0.4132], ["N", 0.6667, 0.3333, 0.4132], ["N", 0.8333, 0.6667, 0.4132], ["N", 0.8333, 0.1667, 0.4132], ["Ga", 0.0, 0.5, 0.372], ["Ga", 0.1667, 0.8333, 0.372], ["Ga", 0.0, 0.0, 0.372], ["Ga", 0.1667, 0.3333, 0.372], ["Ga", 0.3333, 0.6667, 0.372], ["Ga", 0.3333, 0.1667, 0.372], ["Ga", 0.5, 0.5, 0.372], ["Ga", 0.6667, 0.8333, 0.372], ["Ga", 0.5, 0.0, 0.372], ["Ga", 0.6667, 0.3333, 0.372], ["Ga", 0.8333, 0.6667, 0.372], ["Ga", 0.8333, 0.1667, 0.372], ["N", 0.1667, 0.6667, 0.3585], ["N", 0.3333, 1.0, 0.3585], ["N", 0.1667, 0.1667, 0.3585], ["N", 0.3333, 0.5, 0.3585], ["N", 0.5, 0.8333, 0.3585], ["N", 0.5, 0.3333, 0.3585], ["N", 0.6667, 0.6667, 0.3585], ["N", 0.8333, 1.0, 0.3585], ["N", 0.6667, 0.1667, 0.3585], ["N", 0.8333, 0.5, 0.3585], ["N", 0.0, 0.8333, 0.3585], ["N", 1.0, 0.3333, 0.3585], ["H", 0.3333, 1.0, 0.337], ["H", 0.1667, 0.1667, 0.337], ["H", 0.3333, 0.5, 0.337], ["H", 0.5, 0.8333, 0.337], ["H", 0.6667, 0.6667, 0.337], ["H", 0.6667, 0.1667, 0.337], ["H", 0.8333, 0.5, 0.337], ["H", 0.0, 0.8333, 0.337], ["H", 1.0, 0.3333, 0.337], ["Ga", 0.9996, 0.4981, 0.9983], ["Ga", 0.1695, 0.8302, 0.0014], ["Ga", 0.0025, 0.9959, 0.9999], ["Ga", 0.1666, 0.3313, 0.9984], ["Ga", 0.3334, 0.6648, 0.0004], ["Ga", 0.3327, 0.1664, 0.9994], ["Ga", 0.5009, 0.4978, 0.9992], ["Ga", 0.665, 0.8309, 0.0018], ["Ga", 0.4999, 0.9989, 0.0006], ["Ga", 0.6671, 0.3322, 0.9997], ["Ga", 0.8336, 0.6636, 1.0], ["Ga", 0.8348, 0.167, 0.0008], ["N", 0.1659, 0.6612, 0.0138], ["N", 0.333, 0.0006, 0.014], ["N", 0.1654, 0.165, 0.013], ["N", 0.3345, 0.4979, 0.013], ["N", 0.4983, 0.8315, 0.0142], ["N", 0.501, 0.3327, 0.0134], ["N", 0.6666, 0.6638, 0.0136], ["N", 0.8354, 0.9987, 0.0133], ["N", 0.6674, 0.1662, 0.0136], ["N", 0.8341, 0.4974, 0.0133], ["N", 0.0008, 0.83, 0.0137], ["N", 0.0022, 0.3332, 0.0132], ["Ga", 0.1662, 0.6652, 0.0546], ["Ga", 0.3334, 0.0006, 0.0546], ["Ga", 0.1667, 0.1669, 0.0541], ["Ga", 0.3335, 0.4995, 0.0541], ["Ga", 0.4994, 0.8331, 0.0549], ["Ga", 0.5003, 0.3334, 0.0543], ["Ga", 0.6665, 0.6656, 0.0545], ["Ga", 0.8341, 0.0002, 0.0545], ["Ga", 0.6669, 0.1669, 0.0546], ["Ga", 0.8339, 0.4995, 0.0542], ["Ga", 1.0, 0.8328, 0.0546], ["Ga", 0.001, 0.334, 0.0541], ["N", 0.0, 0.5, 0.0682], ["N", 0.1667, 0.8333, 0.0682], ["N", 0.0, 0.0, 0.0682], ["N", 0.1667, 0.3333, 0.0682], ["N", 0.3333, 0.6667, 0.0682], ["N", 0.3333, 0.1667, 0.0682], ["N", 0.5, 0.5, 0.0682], ["N", 0.6667, 0.8333, 0.0682], ["N", 0.5, 0.0, 0.0682], ["N", 0.6667, 0.3333, 0.0682], ["N", 0.8333, 0.6667, 0.0682], ["N", 0.8333, 0.1667, 0.0682], ["Ga", 0.0, 0.5, 0.1094], ["Ga", 0.1667, 0.8333, 0.1094], ["Ga", 0.0, 0.0, 0.1094], ["Ga", 0.1667, 0.3333, 0.1094], ["Ga", 0.3333, 0.6667, 0.1094], ["Ga", 0.3333, 0.1667, 0.1094], ["Ga", 0.5, 0.5, 0.1094], ["Ga", 0.6667, 0.8333, 0.1094], ["Ga", 0.5, 0.0, 0.1094], ["Ga", 0.6667, 0.3333, 0.1094], ["Ga", 0.8333, 0.6667, 0.1094], ["Ga", 0.8333, 0.1667, 0.1094], ["N", 0.1667, 0.6667, 0.1228], ["N", 0.3333, 1.0, 0.1228], ["N", 0.1667, 0.1667, 0.1228], ["N", 0.3333, 0.5, 0.1228], ["N", 0.5, 0.8333, 0.1228], ["N", 0.5, 0.3333, 0.1228], ["N", 0.6667, 0.6667, 0.1228], ["N", 0.8333, 1.0, 0.1228], ["N", 0.6667, 0.1667, 0.1228], ["N", 0.8333, 0.5, 0.1228], ["N", 0.0, 0.8333, 0.1228], ["N", 1.0, 0.3333, 0.1228], ["Ga", 0.1667, 0.6667, 0.164], ["Ga", 0.3333, 1.0, 0.164], ["Ga", 0.1667, 0.1667, 0.164], ["Ga", 0.3333, 0.5, 0.164], ["Ga", 0.5, 0.8333, 0.164], ["Ga", 0.5, 0.3333, 0.164], ["Ga", 0.6667, 0.6667, 0.164], ["Ga", 0.8333, 1.0, 0.164], ["Ga", 0.6667, 0.1667, 0.164], ["Ga", 0.8333, 0.5, 0.164], ["Ga", 0.0, 0.8333, 0.164], ["Ga", 1.0, 0.3333, 0.164], ["N", 0.0, 0.5, 0.1775], ["N", 0.1667, 0.8333, 0.1775], ["N", 0.0, 0.0, 0.1775], ["N", 0.1667, 0.3333, 0.1775], ["N", 0.3333, 0.6667, 0.1775], ["N", 0.3333, 0.1667, 0.1775], ["N", 0.5, 0.5, 0.1775], ["N", 0.6667, 0.8333, 0.1775], ["N", 0.5, 0.0, 0.1775], ["N", 0.6667, 0.3333, 0.1775], ["N", 0.8333, 0.6667, 0.1775], ["N", 0.8333, 0.1667, 0.1775], ["Ga", 0.0, 0.5, 0.2187], ["Ga", 0.1667, 0.8333, 0.2187], ["Ga", 0.0, 0.0, 0.2187], ["Ga", 0.1667, 0.3333, 0.2187], ["Ga", 0.3333, 0.6667, 0.2187], ["Ga", 0.3333, 0.1667, 0.2187], ["Ga", 0.5, 0.5, 0.2187], ["Ga", 0.6667, 0.8333, 0.2187], ["Ga", 0.5, 0.0, 0.2187], ["Ga", 0.6667, 0.3333, 0.2187], ["Ga", 0.8333, 0.6667, 0.2187], ["Ga", 0.8333, 0.1667, 0.2187], ["N", 0.1667, 0.6667, 0.2322], ["N", 0.3333, 1.0, 0.2322], ["N", 0.1667, 0.1667, 0.2322], ["N", 0.3333, 0.5, 0.2322], ["N", 0.5, 0.8333, 0.2322], ["N", 0.5, 0.3333, 0.2322], ["N", 0.6667, 0.6667, 0.2322], ["N", 0.8333, 1.0, 0.2322], ["N", 0.6667, 0.1667, 0.2322], ["N", 0.8333, 0.5, 0.2322], ["N", 0.0, 0.8333, 0.2322], ["N", 1.0, 0.3333, 0.2322], ["H", 0.3333, 1.0, 0.2537], ["H", 0.1667, 0.1667, 0.2537], ["H", 0.3333, 0.5, 0.2537], ["H", 0.5, 0.8333, 0.2537], ["H", 0.6667, 0.6667, 0.2537], ["H", 0.6667, 0.1667, 0.2537], ["H", 0.8333, 0.5, 0.2537], ["H", 0.0, 0.8333, 0.2537], ["H", 1.0, 0.3333, 0.2537], ["O", 0.4532, 0.1652, 0.8518], ["In", 0.1196, 0.2233, 0.8026], ["O", 0.999, 0.3668, 0.9069], ["O", 0.3257, 0.9692, 0.6755], ["O", 0.5586, 0.4522, 0.7884], ["O", 0.1788, 0.3412, 0.9597], ["In", 0.7292, 0.6198, 0.7644], ["In", 0.6812, 0.508, 0.9346], ["In", 0.0413, 0.9711, 0.7155], ["O", 0.3093, 0.9807, 0.9151], ["In", 0.0762, 0.7822, 0.7652], ["In", 0.8474, 0.5668, 0.8273], ["In", 0.9162, 0.4112, 0.765], ["O", 0.7827, 0.4602, 0.6824], ["O", 0.2265, 0.2142, 0.7658], ["In", 0.6352, 0.2908, 0.7164], ["In", 0.2094, 0.8865, 0.8787], ["In", 0.6201, 0.9977, 0.8803], ["O", 0.9946, 0.764, 0.8987], ["In", 0.1849, 0.5178, 0.7097], ["In", 0.7585, 0.9092, 0.8168], ["In", 0.4728, 0.6599, 0.658], ["In", 0.4015, 0.4116, 0.7549], ["O", 0.8827, 0.0011, 0.7292], ["O", 0.1929, 0.9304, 0.7325], ["In", 0.4853, 0.1502, 0.6542], ["In", 0.0133, 0.2071, 0.8857], ["O", 0.3258, 0.6693, 0.6304], ["O", 0.1392, 0.0141, 0.8601], ["O", 0.3185, 0.702, 0.7312], ["O", 0.3306, 0.516, 0.7818], ["O", 0.32, 0.568, 0.8421], ["O", 0.7368, 0.1955, 0.8616], ["O", 0.8977, 0.7008, 0.7928], ["In", 0.6243, 0.0676, 0.7678], ["O", 0.977, 0.3041, 0.6807], ["O", 0.994, 0.4818, 0.9594], ["In", 0.3637, 0.6804, 0.8785], ["O", 0.6601, 0.6757, 0.6792], ["In", 0.3413, 0.8361, 0.9377], ["O", 0.3378, 0.1838, 0.9611], ["O", 0.9103, 0.7641, 0.7365], ["O", 0.1952, 0.6699, 0.9042], ["O", 0.9827, 0.8268, 0.6802], ["In", 0.0453, 0.8949, 0.8237], ["In", 0.3129, 0.3222, 0.6606], ["O", 0.4988, 0.8249, 0.9101], ["In", 0.8234, 0.3098, 0.936], ["In", 0.8669, 0.2674, 0.8272], ["O", 0.0365, 0.3608, 0.7977], ["In", 0.6332, 0.2972, 0.879], ["O", 0.7776, 0.3711, 0.8017], ["In", 0.1542, 0.6652, 0.6483], ["O", 0.8168, 0.9882, 0.6754], ["O", 0.054, 0.3728, 0.7375], ["In", 0.9919, 0.5572, 0.8875], ["O", 0.661, 0.8358, 0.9632], ["O", 0.3194, 0.4926, 0.6827], ["O", 0.1438, 0.8195, 0.6271], ["O", 0.1413, 0.1295, 0.6804], ["O", 0.7962, 0.4875, 0.7397], ["In", 0.3591, 0.9322, 0.8209], ["In", 0.3303, 0.3326, 0.9335], ["O", 0.3647, 0.779, 0.7975], ["O", 0.8619, 0.0106, 0.9019], ["O", 0.6867, 0.6797, 0.9133], ["O", 0.1533, 0.7848, 0.8391], ["O", 0.9914, 0.4918, 0.6293], ["In", 0.5213, 0.6791, 0.9362], ["O", 0.9949, 0.9743, 0.9605], ["O", 0.6626, 0.3296, 0.6296], ["O", 0.7332, 0.0751, 0.8038], ["In", 0.1654, 0.497, 0.9366], ["In", 0.3735, 0.8862, 0.7101], ["O", 0.4899, 0.9992, 0.9626], ["In", 0.8315, 0.9935, 0.9443], ["O", 0.1042, 0.6363, 0.6902], ["In", 0.919, 0.6345, 0.705], ["O", 0.6477, 0.8234, 0.6297], ["In", 0.5574, 0.2955, 0.8144], ["O", 0.4684, 0.2907, 0.7363], ["In", 0.6508, 0.4934, 0.6548], ["In", 0.1882, 0.5784, 0.8092], ["O", 0.3182, 0.154, 0.6306], ["In", 0.6495, 0.9938, 0.6552], ["In", 0.3018, 0.2173, 0.8631], ["O", 0.1633, 0.3113, 0.6306], ["O", 0.6185, 0.7219, 0.7978], ["In", 0.4569, 0.7204, 0.7656], ["O", 0.9749, 0.4968, 0.846], ["O", 0.2055, 0.9487, 0.7922], ["O", 0.6532, 0.4449, 0.8472], ["O", 0.4833, 0.1079, 0.7925], ["O", 0.5088, 0.0087, 0.6283], ["O", 0.667, 0.3312, 0.9604], ["O", 0.2062, 0.2385, 0.8981], ["In", 0.6765, 0.8221, 0.7135], ["O", 0.6393, 0.1535, 0.9122], ["O", 0.3374, 0.6672, 0.9609], ["In", 0.0147, 0.8135, 0.9411], ["O", 0.798, 0.4519, 0.9067], ["O", 0.1691, 0.8095, 0.9631], ["O", 0.4117, 0.8891, 0.8621], ["O", 0.5192, 0.8363, 0.6852], ["O", 0.5041, 0.3279, 0.9114], ["O", 0.0812, 0.6067, 0.7753], ["In", 0.8231, 0.8219, 0.6523], ["In", 0.8359, 0.338, 0.6554], ["O", 0.6092, 0.8981, 0.7465], ["O", 0.8571, 0.7535, 0.8444], ["In", 0.1596, 0.9733, 0.6546], ["O", 0.3268, 0.3137, 0.8245], ["O", 0.5702, 0.6271, 0.7404], ["O", 0.8405, 0.1654, 0.9619], ["O", 0.8265, 0.1643, 0.6297], ["O", 0.0122, 0.2099, 0.8436], ["O", 0.9937, 0.9888, 0.6292], ["O", 0.3469, 0.5271, 0.9123], ["O", 0.6593, 0.1714, 0.6795], ["O", 0.8388, 0.6567, 0.9614], ["O", 0.6805, 0.8678, 0.8585], ["In", 0.4627, 0.5357, 0.8175], ["In", 0.4795, 0.152, 0.9377], ["O", 0.4853, 0.0626, 0.735], ["In", 0.3372, 0.1008, 0.759], ["O", 0.9666, 0.006, 0.803], ["In", 0.8115, 0.8088, 0.8819], ["In", 0.9056, 0.1896, 0.7179], ["O", 0.4818, 0.4961, 0.6318], ["O", 0.8075, 0.6527, 0.6293], ["In", 0.9933, 0.1591, 0.6536], ["O", 0.7678, 0.2285, 0.7414], ["O", 0.4893, 0.3189, 0.6764], ["O", 0.5087, 0.5025, 0.9596]]}, "structure_after_r2scan": {"lattice_angstrom": [[9.567, 5.524, 0.0], [-9.567, 5.524, 0.0], [0.0, 0.0, 47.498]], "sites_fractional": [["Ga", 0.9981, 0.4983, 0.5904], ["Ga", 0.1648, 0.833, 0.5889], ["Ga", 0.9997, 0.9995, 0.5896], ["Ga", 0.1673, 0.3328, 0.592], ["Ga", 0.3333, 0.6677, 0.5912], ["Ga", 0.3312, 0.1664, 0.591], ["Ga", 0.4976, 0.5008, 0.5921], ["Ga", 0.6629, 0.8318, 0.5903], ["Ga", 0.5001, 0.0009, 0.5901], ["Ga", 0.6668, 0.3338, 0.5906], ["Ga", 0.8313, 0.6645, 0.5906], ["Ga", 0.8321, 0.1672, 0.5903], ["N", 0.166, 0.6653, 0.5773], ["N", 0.3329, 0.0011, 0.5771], ["N", 0.1661, 0.1666, 0.5771], ["N", 0.3322, 0.5002, 0.578], ["N", 0.4981, 0.8332, 0.577], ["N", 0.4988, 0.3345, 0.5781], ["N", 0.6637, 0.6653, 0.5774], ["N", 0.8315, 0.9993, 0.5775], ["N", 0.6673, 0.1685, 0.5767], ["N", 0.8328, 0.4996, 0.577], ["N", 0.9967, 0.8318, 0.5767], ["N", 0.001, 0.3326, 0.5776], ["Ga", 0.1668, 0.6662, 0.5361], ["Ga", 0.3337, 0.0007, 0.5361], ["Ga", 0.1669, 0.1671, 0.5362], ["Ga", 0.3332, 0.4999, 0.5367], ["Ga", 0.4996, 0.8332, 0.5361], ["Ga", 0.4999, 0.3338, 0.5366], ["Ga", 0.666, 0.6662, 0.5364], ["Ga", 0.8329, 0.9999, 0.5362], ["Ga", 0.667, 0.1672, 0.536], ["Ga", 0.8333, 0.5, 0.5361], ["Ga", 0.9991, 0.8329, 0.5358], ["Ga", 0.0006, 0.3333, 0.5364], ["N", 0.0, 0.5, 0.5226], ["N", 0.1667, 0.8333, 0.5226], ["N", 0.0, 0.0, 0.5226], ["N", 0.1667, 0.3333, 0.5226], ["N", 0.3333, 0.6667, 0.5226], ["N", 0.3333, 0.1667, 0.5226], ["N", 0.5, 0.5, 0.5226], ["N", 0.6667, 0.8333, 0.5226], ["N", 0.5, 0.0, 0.5226], ["N", 0.6667, 0.3333, 0.5226], ["N", 0.8333, 0.6667, 0.5226], ["N", 0.8333, 0.1667, 0.5226], ["Ga", 0.0, 0.5, 0.4814], ["Ga", 0.1667, 0.8333, 0.4814], ["Ga", 0.0, 0.0, 0.4814], ["Ga", 0.1667, 0.3333, 0.4814], ["Ga", 0.3333, 0.6667, 0.4814], ["Ga", 0.3333, 0.1667, 0.4814], ["Ga", 0.5, 0.5, 0.4814], ["Ga", 0.6667, 0.8333, 0.4814], ["Ga", 0.5, 0.0, 0.4814], ["Ga", 0.6667, 0.3333, 0.4814], ["Ga", 0.8333, 0.6667, 0.4814], ["Ga", 0.8333, 0.1667, 0.4814], ["N", 0.1667, 0.6667, 0.4679], ["N", 0.3333, 1.0, 0.4679], ["N", 0.1667, 0.1667, 0.4679], ["N", 0.3333, 0.5, 0.4679], ["N", 0.5, 0.8333, 0.4679], ["N", 0.5, 0.3333, 0.4679], ["N", 0.6667, 0.6667, 0.4679], ["N", 0.8333, 1.0, 0.4679], ["N", 0.6667, 0.1667, 0.4679], ["N", 0.8333, 0.5, 0.4679], ["N", 0.0, 0.8333, 0.4679], ["N", 1.0, 0.3333, 0.4679], ["Ga", 0.1667, 0.6667, 0.4267], ["Ga", 0.3333, 1.0, 0.4267], ["Ga", 0.1667, 0.1667, 0.4267], ["Ga", 0.3333, 0.5, 0.4267], ["Ga", 0.5, 0.8333, 0.4267], ["Ga", 0.5, 0.3333, 0.4267], ["Ga", 0.6667, 0.6667, 0.4267], ["Ga", 0.8333, 1.0, 0.4267], ["Ga", 0.6667, 0.1667, 0.4267], ["Ga", 0.8333, 0.5, 0.4267], ["Ga", 0.0, 0.8333, 0.4267], ["Ga", 1.0, 0.3333, 0.4267], ["N", 0.0, 0.5, 0.4132], ["N", 0.1667, 0.8333, 0.4132], ["N", 0.0, 0.0, 0.4132], ["N", 0.1667, 0.3333, 0.4132], ["N", 0.3333, 0.6667, 0.4132], ["N", 0.3333, 0.1667, 0.4132], ["N", 0.5, 0.5, 0.4132], ["N", 0.6667, 0.8333, 0.4132], ["N", 0.5, 0.0, 0.4132], ["N", 0.6667, 0.3333, 0.4132], ["N", 0.8333, 0.6667, 0.4132], ["N", 0.8333, 0.1667, 0.4132], ["Ga", 0.0, 0.5, 0.372], ["Ga", 0.1667, 0.8333, 0.372], ["Ga", 0.0, 0.0, 0.372], ["Ga", 0.1667, 0.3333, 0.372], ["Ga", 0.3333, 0.6667, 0.372], ["Ga", 0.3333, 0.1667, 0.372], ["Ga", 0.5, 0.5, 0.372], ["Ga", 0.6667, 0.8333, 0.372], ["Ga", 0.5, 0.0, 0.372], ["Ga", 0.6667, 0.3333, 0.372], ["Ga", 0.8333, 0.6667, 0.372], ["Ga", 0.8333, 0.1667, 0.372], ["N", 0.1667, 0.6667, 0.3585], ["N", 0.3333, 1.0, 0.3585], ["N", 0.1667, 0.1667, 0.3585], ["N", 0.3333, 0.5, 0.3585], ["N", 0.5, 0.8333, 0.3585], ["N", 0.5, 0.3333, 0.3585], ["N", 0.6667, 0.6667, 0.3585], ["N", 0.8333, 1.0, 0.3585], ["N", 0.6667, 0.1667, 0.3585], ["N", 0.8333, 0.5, 0.3585], ["N", 0.0, 0.8333, 0.3585], ["N", 1.0, 0.3333, 0.3585], ["H", 0.3333, 1.0, 0.337], ["H", 0.1667, 0.1667, 0.337], ["H", 0.3333, 0.5, 0.337], ["H", 0.5, 0.8333, 0.337], ["H", 0.6667, 0.6667, 0.337], ["H", 0.6667, 0.1667, 0.337], ["H", 0.8333, 0.5, 0.337], ["H", 0.0, 0.8333, 0.337], ["H", 1.0, 0.3333, 0.337], ["Ga", 0.0031, 0.5032, 0.9987], ["Ga", 0.172, 0.8352, 0.0012], ["Ga", 0.0049, 0.0013, 0.0003], ["Ga", 0.1696, 0.3367, 0.9985], ["Ga", 0.337, 0.6706, 0.0005], ["Ga", 0.3356, 0.1714, 0.9992], ["Ga", 0.5038, 0.5033, 0.9992], ["Ga", 0.6684, 0.8362, 0.0018], ["Ga", 0.5028, 0.0045, 0.0005], ["Ga", 0.6697, 0.3374, 0.9999], ["Ga", 0.8369, 0.6686, 0.0001], ["Ga", 0.8373, 0.1724, 0.0011], ["N", 0.1693, 0.6669, 0.0137], ["N", 0.3356, 0.0053, 0.0138], ["N", 0.1687, 0.1703, 0.0129], ["N", 0.3375, 0.5031, 0.0129], ["N", 0.5017, 0.837, 0.0141], ["N", 0.5035, 0.3377, 0.0132], ["N", 0.6697, 0.6686, 0.0135], ["N", 0.8381, 0.004, 0.0134], ["N", 0.67, 0.1712, 0.0137], ["N", 0.837, 0.5022, 0.0133], ["N", 0.0036, 0.8349, 0.0136], ["N", 0.0052, 0.338, 0.0133], ["Ga", 0.1666, 0.666, 0.0546], ["Ga", 0.3336, 0.0012, 0.0546], ["Ga", 0.1672, 0.1676, 0.0541], ["Ga", 0.3338, 0.5001, 0.0541], ["Ga", 0.4997, 0.8338, 0.0549], ["Ga", 0.5005, 0.334, 0.0543], ["Ga", 0.6668, 0.6662, 0.0546], ["Ga", 0.8344, 0.0009, 0.0547], ["Ga", 0.6669, 0.1674, 0.0546], ["Ga", 0.8341, 0.5001, 0.0543], ["Ga", 0.0003, 0.8334, 0.0547], ["Ga", 0.0014, 0.3346, 0.0543], ["N", 0.0, 0.5, 0.0682], ["N", 0.1667, 0.8333, 0.0682], ["N", 0.0, 0.0, 0.0682], ["N", 0.1667, 0.3333, 0.0682], ["N", 0.3333, 0.6667, 0.0682], ["N", 0.3333, 0.1667, 0.0682], ["N", 0.5, 0.5, 0.0682], ["N", 0.6667, 0.8333, 0.0682], ["N", 0.5, 0.0, 0.0682], ["N", 0.6667, 0.3333, 0.0682], ["N", 0.8333, 0.6667, 0.0682], ["N", 0.8333, 0.1667, 0.0682], ["Ga", 0.0, 0.5, 0.1094], ["Ga", 0.1667, 0.8333, 0.1094], ["Ga", 0.0, 0.0, 0.1094], ["Ga", 0.1667, 0.3333, 0.1094], ["Ga", 0.3333, 0.6667, 0.1094], ["Ga", 0.3333, 0.1667, 0.1094], ["Ga", 0.5, 0.5, 0.1094], ["Ga", 0.6667, 0.8333, 0.1094], ["Ga", 0.5, 0.0, 0.1094], ["Ga", 0.6667, 0.3333, 0.1094], ["Ga", 0.8333, 0.6667, 0.1094], ["Ga", 0.8333, 0.1667, 0.1094], ["N", 0.1667, 0.6667, 0.1228], ["N", 0.3333, 1.0, 0.1228], ["N", 0.1667, 0.1667, 0.1228], ["N", 0.3333, 0.5, 0.1228], ["N", 0.5, 0.8333, 0.1228], ["N", 0.5, 0.3333, 0.1228], ["N", 0.6667, 0.6667, 0.1228], ["N", 0.8333, 1.0, 0.1228], ["N", 0.6667, 0.1667, 0.1228], ["N", 0.8333, 0.5, 0.1228], ["N", 0.0, 0.8333, 0.1228], ["N", 1.0, 0.3333, 0.1228], ["Ga", 0.1667, 0.6667, 0.164], ["Ga", 0.3333, 1.0, 0.164], ["Ga", 0.1667, 0.1667, 0.164], ["Ga", 0.3333, 0.5, 0.164], ["Ga", 0.5, 0.8333, 0.164], ["Ga", 0.5, 0.3333, 0.164], ["Ga", 0.6667, 0.6667, 0.164], ["Ga", 0.8333, 1.0, 0.164], ["Ga", 0.6667, 0.1667, 0.164], ["Ga", 0.8333, 0.5, 0.164], ["Ga", 0.0, 0.8333, 0.164], ["Ga", 1.0, 0.3333, 0.164], ["N", 0.0, 0.5, 0.1775], ["N", 0.1667, 0.8333, 0.1775], ["N", 0.0, 0.0, 0.1775], ["N", 0.1667, 0.3333, 0.1775], ["N", 0.3333, 0.6667, 0.1775], ["N", 0.3333, 0.1667, 0.1775], ["N", 0.5, 0.5, 0.1775], ["N", 0.6667, 0.8333, 0.1775], ["N", 0.5, 0.0, 0.1775], ["N", 0.6667, 0.3333, 0.1775], ["N", 0.8333, 0.6667, 0.1775], ["N", 0.8333, 0.1667, 0.1775], ["Ga", 0.0, 0.5, 0.2187], ["Ga", 0.1667, 0.8333, 0.2187], ["Ga", 0.0, 0.0, 0.2187], ["Ga", 0.1667, 0.3333, 0.2187], ["Ga", 0.3333, 0.6667, 0.2187], ["Ga", 0.3333, 0.1667, 0.2187], ["Ga", 0.5, 0.5, 0.2187], ["Ga", 0.6667, 0.8333, 0.2187], ["Ga", 0.5, 0.0, 0.2187], ["Ga", 0.6667, 0.3333, 0.2187], ["Ga", 0.8333, 0.6667, 0.2187], ["Ga", 0.8333, 0.1667, 0.2187], ["N", 0.1667, 0.6667, 0.2322], ["N", 0.3333, 1.0, 0.2322], ["N", 0.1667, 0.1667, 0.2322], ["N", 0.3333, 0.5, 0.2322], ["N", 0.5, 0.8333, 0.2322], ["N", 0.5, 0.3333, 0.2322], ["N", 0.6667, 0.6667, 0.2322], ["N", 0.8333, 1.0, 0.2322], ["N", 0.6667, 0.1667, 0.2322], ["N", 0.8333, 0.5, 0.2322], ["N", 0.0, 0.8333, 0.2322], ["N", 1.0, 0.3333, 0.2322], ["H", 0.3333, 1.0, 0.2537], ["H", 0.1667, 0.1667, 0.2537], ["H", 0.3333, 0.5, 0.2537], ["H", 0.5, 0.8333, 0.2537], ["H", 0.6667, 0.6667, 0.2537], ["H", 0.6667, 0.1667, 0.2537], ["H", 0.8333, 0.5, 0.2537], ["H", 0.0, 0.8333, 0.2537], ["H", 1.0, 0.3333, 0.2537], ["O", 0.4705, 0.1918, 0.8506], ["In", 0.143, 0.2568, 0.8034], ["O", 0.0092, 0.3845, 0.9072], ["O", 0.3362, 0.9843, 0.6759], ["O", 0.5846, 0.488, 0.7891], ["O", 0.1846, 0.3521, 0.9596], ["In", 0.756, 0.6496, 0.7641], ["In", 0.6872, 0.5232, 0.9347], ["In", 0.0595, 0.9899, 0.7143], ["O", 0.3227, 0.9994, 0.9146], ["In", 0.1018, 0.8139, 0.765], ["In", 0.8681, 0.5995, 0.828], ["In", 0.9372, 0.4408, 0.7652], ["O", 0.7952, 0.4721, 0.6829], ["O", 0.2535, 0.2514, 0.7669], ["In", 0.6509, 0.3113, 0.7155], ["In", 0.2194, 0.9066, 0.8784], ["In", 0.6318, 0.021, 0.8801], ["O", 0.0057, 0.784, 0.8985], ["In", 0.2127, 0.5479, 0.7113], ["In", 0.7826, 0.9455, 0.8172], ["In", 0.484, 0.6706, 0.6579], ["In", 0.4284, 0.4455, 0.7554], ["O", 0.9061, 0.0257, 0.7286], ["O", 0.2166, 0.9627, 0.7326], ["In", 0.4947, 0.161, 0.6539], ["In", 0.0269, 0.2262, 0.8861], ["O", 0.3333, 0.674, 0.6304], ["O", 0.1583, 0.0411, 0.8596], ["O", 0.3441, 0.7319, 0.7322], ["O", 0.3592, 0.5531, 0.7819], ["O", 0.3438, 0.6041, 0.8409], ["O", 0.7464, 0.218, 0.8603], ["O", 0.9237, 0.7327, 0.7929], ["In", 0.6447, 0.0985, 0.7676], ["O", 0.9843, 0.3112, 0.6805], ["O", 0.0029, 0.4937, 0.9598], ["In", 0.3759, 0.7043, 0.8783], ["O", 0.6706, 0.6848, 0.6791], ["In", 0.3475, 0.8509, 0.9376], ["O", 0.3453, 0.195, 0.9609], ["O", 0.9343, 0.7893, 0.7363], ["O", 0.2072, 0.6911, 0.9041], ["O", 0.9946, 0.8387, 0.6798], ["In", 0.0649, 0.9248, 0.823], ["In", 0.3232, 0.3342, 0.6603], ["O", 0.5109, 0.845, 0.91], ["In", 0.8329, 0.3256, 0.9364], ["In", 0.8894, 0.3025, 0.8279], ["O", 0.0613, 0.3959, 0.7983], ["In", 0.648, 0.3211, 0.8787], ["O", 0.801, 0.4059, 0.8018], ["In", 0.162, 0.6697, 0.6485], ["O", 0.8238, 0.9916, 0.675], ["O", 0.0765, 0.4006, 0.738], ["In", 0.002, 0.5767, 0.8891], ["O", 0.6682, 0.8447, 0.9633], ["O", 0.3326, 0.506, 0.6835], ["O", 0.1533, 0.8257, 0.6274], ["O", 0.1535, 0.1425, 0.6797], ["O", 0.8165, 0.5144, 0.7401], ["In", 0.3793, 0.9655, 0.821], ["In", 0.3382, 0.3457, 0.934], ["O", 0.391, 0.8196, 0.7958], ["O", 0.8754, 0.0297, 0.9022], ["O", 0.6959, 0.6969, 0.9128], ["O", 0.1695, 0.8118, 0.838], ["O", 0.9979, 0.4982, 0.6294], ["In", 0.5281, 0.6939, 0.9357], ["O", 0.9983, 0.9863, 0.9608], ["O", 0.6705, 0.3383, 0.6298], ["O", 0.7604, 0.1116, 0.8028], ["In", 0.1755, 0.5112, 0.9367], ["In", 0.3975, 0.9133, 0.7102], ["O", 0.4972, 0.0124, 0.9624], ["In", 0.8353, 0.0058, 0.9442], ["O", 0.1187, 0.6506, 0.6908], ["In", 0.9344, 0.6508, 0.7051], ["O", 0.6549, 0.8299, 0.6295], ["In", 0.5807, 0.3273, 0.8141], ["O", 0.4968, 0.3246, 0.7376], ["In", 0.6601, 0.5028, 0.6551], ["In", 0.221, 0.613, 0.8061], ["O", 0.3271, 0.1631, 0.6304], ["In", 0.6586, 0.0032, 0.6544], ["In", 0.3207, 0.2437, 0.8635], ["O", 0.1705, 0.3189, 0.6306], ["O", 0.6423, 0.7581, 0.7981], ["In", 0.4916, 0.7581, 0.7659], ["O", 0.9831, 0.5204, 0.8479], ["O", 0.2284, 0.9821, 0.7919], ["O", 0.6708, 0.4753, 0.8476], ["O", 0.5059, 0.1408, 0.7922], ["O", 0.5145, 0.0157, 0.6283], ["O", 0.6732, 0.3438, 0.9604], ["O", 0.2178, 0.2553, 0.8984], ["In", 0.6975, 0.8485, 0.7122], ["O", 0.6524, 0.1736, 0.9117], ["O", 0.3445, 0.6806, 0.9609], ["In", 0.0192, 0.8283, 0.9411], ["O", 0.8077, 0.4703, 0.9076], ["O", 0.1747, 0.8235, 0.9626], ["O", 0.425, 0.9137, 0.862], ["O", 0.53, 0.8488, 0.6848], ["O", 0.5127, 0.3445, 0.9107], ["O", 0.1058, 0.6372, 0.7736], ["In", 0.8324, 0.8287, 0.6516], ["In", 0.844, 0.3456, 0.6555], ["O", 0.6346, 0.9341, 0.7446], ["O", 0.8744, 0.7863, 0.8439], ["In", 0.17, 0.9828, 0.6538], ["O", 0.347, 0.3479, 0.8257], ["O", 0.597, 0.6597, 0.7405], ["O", 0.8437, 0.1765, 0.962], ["O", 0.8339, 0.1705, 0.6296], ["O", 0.0285, 0.2376, 0.844], ["O", 0.0017, 0.9965, 0.629], ["O", 0.3551, 0.544, 0.9116], ["O", 0.6676, 0.1802, 0.6791], ["O", 0.8454, 0.6681, 0.9614], ["O", 0.6961, 0.8956, 0.8582], ["In", 0.4896, 0.5693, 0.8183], ["In", 0.4904, 0.1678, 0.9374], ["O", 0.506, 0.0929, 0.7345], ["In", 0.3586, 0.1332, 0.7589], ["O", 0.9901, 0.0406, 0.8029], ["In", 0.8211, 0.8301, 0.8818], ["In", 0.9291, 0.2155, 0.7195], ["O", 0.489, 0.5029, 0.632], ["O", 0.816, 0.6587, 0.6292], ["In", 0.001, 0.1669, 0.6538], ["O", 0.7901, 0.2588, 0.7413], ["O", 0.4989, 0.3291, 0.6768], ["O", 0.5137, 0.5148, 0.9593]]}, "definitions": "The barrier for holes is the channel's valence edge less the insulator's, and that for electrons is the insulator's conduction edge less the channel's. By our own rule, the glass's valence edge passes over one filled level for every 20 anions, which in oxides usually puts it 0.2 to 0.7 eV under the highest, and with nitrogen can put it further. Its conduction edge passes over up to as many empty levels that are spread over fewer than ten atoms.", "run_times": ["r²SCAN and HSE06 on the channel's crystal (4 atoms): 11 s on 16 vCPUs (Intel Xeon).", "melt, quench and vibrations of the glass with PET-MAD, 6 runs (115 atoms): 1,498 to 3,510 s each on 4 vCPUs (AMD EPYC, Intel Xeon).", "r²SCAN relaxation of the glass in the DFT code, 6 runs (115 atoms): 99 to 531 s each on 16 vCPUs (AMD EPYC, Intel Xeon).", "levels of the glass in the DFT code, once with HSE06 and twice with dielectric-dependent PBE0, 6 runs (115 atoms): 359 to 813 s each on 16 vCPUs (AMD EPYC, Intel Xeon).", "melt and quench of the insulator on the channel with PET-MAD, 10 runs (302 atoms): 942 to 2,006 s each on 16 vCPUs (AMD EPYC, Intel Xeon).", "r²SCAN relaxation of the stack in the DFT code, 10 runs (392 atoms): 394 to 860 s each on 16 vCPUs (AMD EPYC, Intel Xeon)."]}